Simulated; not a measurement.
{"formula": "Cs3La2ScSe6", "space_group": "C2/m", "property": "refractive index and optical absorption", "method": {"name": "r²SCAN+rVV10 by independent particles, moved to HSE06's gap, without excitons, local fields, phonons or spin–orbit coupling", "program": "dft", "known_error": "In our tests on 54 crystals with direct gaps over 1.2 eV, it missed the refractive index measured below the gap by 3% on average, while Abbe numbers were about a quarter too high, and absorption near the edge was often only half the measured."}, "notes": ["r²SCAN+rVV10 misplaces the f levels of La, so the transitions from or to them are unreliable.", "The onsets share the error of HSE06's gap. In our tests on 150 semiconductors to which it gave 1 to 4 eV, HSE06 missed the measured gap by 0.3 eV on average, and was up to about 1 eV too narrow in ionic ones.", "Coordinates of k are in the reciprocal axes of the conventional cell.", "The remaining notes are on the crystal's structure and ground state.", "The gap in r²SCAN+rVV10 is typically 20 to 30% too narrow, by our tests."], "structure": {"cell": {"a": 7.469, "b": 12.929, "c": 8.66, "beta": 106.73}, "sites": [["Cs", "2a", 0, 0, 0], ["Cs", "4g", 0, 0.3279, 0], ["La", "4h", 0, 0.1663, 0.5], ["Sc", "2d", 0, 0.5, 0.5], ["Se", "4i", 0.2533, 0, 0.6897], ["Se", "8j", 0.2173, 0.3451, 0.6869]], "relaxed_in": "r²SCAN+rVV10", "starting_structure": "a calculated one from the Alexandria database"}, "values": {"refractive_index_at_long_wavelengths": 2.29, "electronic_permittivity": 5.26, "refractive_index_at_589_nm": 2.46, "refractive_index_at_589_nm_by_polarisation": {"perpendicular to the ab plane": 2.37, "along b": 2.5, "along a": 2.5}, "birefringence_at_long_wavelengths": 0.092, "birefringence_at_589_nm": 0.134, "abbe_number": 9.1, "onset_of_direct_absorption_at_1_per_μm_eV": 3.11, "onset_above_band_gap_eV": 0.44, "onset_of_direct_absorption_at_10_per_μm_eV": 3.24, "direct_absorption_at_589_nm_per_μm": 0, "efficiency_of_an_ideal_solar_cell_0.5_μm_thick_by_direct_absorption_percent": 3.1}, "ground_state": {"method": "r²SCAN+rVV10", "program": "dft", "energy_above_hull_meV_per_atom": 23, "magnetic_order": "none"}, "notes_on_the_results": {"notes": ["Every transition is moved up by 0.53 eV, which makes the least direct gap 2.96 eV, as in HSE06. The band gap in HSE06 is 2.67 eV, and without phonons nothing is absorbed between the two.", "The transition across r²SCAN+rVV10's least direct gap, at a point near k = (0.5, 0.35, −0.48), is weak: its Kane energy 2|p|²/m is 0.01 eV, as a mean over polarisations. The first transition at that point whose mean Kane energy is 1 eV or more lies 1.66 eV higher.", "The polarisations' onsets lie close together: their spread, from where one reaches 1 per μm to where all do, is 0.02 eV.", "Up to 10 eV, the mean ε₂, smoothed by 0.1 eV, has peaks of 6.4 at 3.6 eV, 5.5 at 4.6 eV and 8.0 at 7.0 eV.", "Sunlight (AM1.5G) offers 4.3 mA/cm² above the band gap of 2.67 eV, of which a film 500 nm thick on a mirror, with no reflection at its front, absorbs 1.5 by direct transitions. With only the radiative loss of a perfect absorber with that gap, a film's efficiency would be 3.1%.", "Spin–orbit coupling, which is left out, narrows the band gap by 0.15 eV, but hardly changes the least direct one."]}, "run_times": {"this_property": ["HSE06 single point with band energies (12 atoms, 3×3×3 k-mesh, bands at 8 k-points): 41 s on 16 vCPUs (Intel Xeon).", "r²SCAN+rVV10 single point with independent-particle optics (12 atoms, 48 k-points, 176 bands, k·p interpolation between the k-points): 3.7 min on 4 vCPUs (Intel Xeon).", "r²SCAN+rVV10 single point with independent-particle optics (12 atoms, 48 k-points, 1 k-point for the optics, 54 empty bands): 88 s on 4 vCPUs (Intel Xeon).", "Together these used 32 vCPU-minutes."]}}